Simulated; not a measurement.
{"formula": "Ni7Cu", "space_group": "Fm-3m", "property": "magnetic ground state among collinear orders", "method": {"name": "r²SCAN", "program": "dft", "known_error": "On metals of V to Ni other than oxides and halides in our tests, it told rightly whether a magnet has a net moment or is an antiferromagnet in 82 of 96, made strong magnets' net moments 14% too large on average, and gave moments to 13 of 22 that have no magnetic order. Its competing phases and elements may have used one too. Put on one zero, their energies agreed within 0.13 meV per atom in nine of ten, but about one magnetic run in fifty ended in another state."}, "notes": ["The moments are spins alone, and a site's is that within a sphere whose radius is about 0.4 of its atom's shortest bond.", "A label such as Ni1 counts that element's sites, in the structure's order.", "Moments that are too large can reverse the polarisation's sign, as they do in iron.", "In our tests r²SCAN made most magnetic metals' net moments too large, a few by over half. A weak moment can be several times too large, and even a large one may not be real."], "caution": "Some of these results are doubtful; see the notes after them.", "values": {"magnetic_order": "ferromagnetic", "kind_of_order_is_decided_in_this_method": true, "net_moment_μB_per_formula_unit": 4.68, "magnetisation_T": 0.64, "site_moments_μB": {"Ni1": 0.81, "Ni2": 0.72}, "spin_polarisation_at_fermi_level_percent": -73, "list_of_orders": [{"order": "parallel spins", "energy_meV_per_magnetic_atom": 0}, {"order": "spins opposed in 1/4 of the Ni1–Ni2 pairs at 2.47 Å and 1/4 of the Ni2–Ni2 pairs at 2.47 Å", "energy_meV_per_magnetic_atom": 54}, {"order": "spins opposed in 1/3 of the Ni1–Ni2 pairs at 2.47 Å and 1/3 of the Ni2–Ni2 pairs at 2.47 Å (0.6 μB on Ni)", "energy_meV_per_magnetic_atom": 72}]}, "structure": {"cell": {"a": 6.974}, "sites": [["Ni", "4a", 0, 0, 0], ["Ni", "24d", 0, 0.25, 0.25], ["Cu", "4b", 0.5, 0.5, 0.5]], "relaxed_in": "r²SCAN", "starting_structure": "a calculated one from the Alexandria database"}, "ground_state": {"method": "r²SCAN", "program": "dft", "energy_above_hull_meV_per_atom": 28}, "notes_on_the_results": {"notes": ["By their coarse meshes of k-points, the list's energies can be several meV off.", "The polarisation is averaged over about 0.1 eV, and is negative since it favours the minority spin.", "This is the lowest state found from 11 collinear starts. The list's distances and energies, per Ni, are from rougher runs with fewer k-points, on the structure relaxed from parallel spins. With the two compared states relaxed and with the full k-points, the best other state lies 54 meV per Ni higher. The list leaves out further states, from +80 up."]}}